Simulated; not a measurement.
{"formula": "C10H8Cl2Cu2N2", "space_group": "P2_1/c", "property": "orbital make-up of the electronic states", "method": {"name": "r²SCAN+rVV10, with Löwdin's projections of the states", "program": "our DFT code", "known_error": "In our tests on 61 crystals, our DFT code and VASP agreed within 0.05 eV on a centre and 1 point on a share nine times in ten, but another choice of orbitals often changes a share by 10 to 60% of itself, and typically moves a centre by 0.1 eV, or by 0.3 for an early metal's d and 0.7 for a metal's p."}, "notes": ["Our DFT code projects the states on free atoms' orbitals, made orthogonal by Löwdin's method, and our own script averages over energy, so counts and shares are approximate.", "A shell's centre is the mean energy of the middle 80% of its filled states, over all its element's atoms, and its marks are the means around their 10% and 90% points. Its count includes its share of the bonds, so a formally empty shell has one too.", "Energies are from the valence-band top, and states are counted down to −12 eV. A shell may have gaps between its marks, so its centre is a mean and needn't be a level. Weight in a distant band can pull a mark far out, and the centre too.", "The shares of the highest filled and the lowest empty state are means over any states that are degenerate with them. Those within 0.3 eV can differ, since a flatter band nearby can outweigh that state.", "The rest of the states lies in shells that aren't named, such as most elements' outer s, or in no orbital, as between the atoms. Most metals' empty p shells aren't projected on, so their neighbours' counts and shares take in part of that weight.", "The remaining notes are on the crystal's structure and ground state.", "r²SCAN binds monovalent Cu in halides too weakly against divalent Cu and the metal, by 0.3 to 0.5 eV for each Cu atom in our tests against measurement. So it makes the real CuCl, CuBr and CuI unstable, and halides with less Cu too stable.", "r²SCAN+rVV10 puts Cu's and Ag's filled d levels too high, so such a compound's gap is typically 0.6 to 1.1 eV too narrow, and can close."], "caution": "Some of these results are doubtful; see the notes after them.", "structure": {"cell": {"a": 3.661, "b": 12.656, "c": 11.197, "beta": 91.35}, "sites": [["N", "4e", 0.1197, 0.2223, 0.472], ["H", "4e", 0.139, 0.7358, 0.193], ["H", "4e", 0.2306, 0.5731, 0.6822], ["H", "4e", 0.2847, 0.0829, 0.1689], ["H", "4e", 0.3591, 0.2261, 0.6404], ["Cu", "4e", 0.2076, 0.0731, 0.4489], ["C", "4e", 0.0228, 0.0575, 0.9946], ["C", "4e", 0.0453, 0.7203, 0.6149], ["C", "4e", 0.0965, 0.6125, 0.6076], ["C", "4e", 0.1862, 0.1181, 0.0861], ["C", "4e", 0.2299, 0.2256, 0.0713], ["Cl", "4e", 0.3137, 0.4995, 0.15]], "relaxed_in": "r²SCAN+rVV10", "starting_structure": "a measured one from the Crystallography Open Database"}, "values": {"filled_shells": {"N 2p": {"electrons_per_atom": 3.2, "centre_eV": -5.91, "lower_mark_eV": -8.9, "upper_mark_eV": -2.9}, "H 1s": {"electrons_per_atom": 0.6, "centre_eV": -7.27, "lower_mark_eV": -10.1, "upper_mark_eV": -4.7}, "Cu 3d": {"electrons_per_atom": 9.8, "centre_eV": -1.04, "lower_mark_eV": -3.2, "upper_mark_eV": -0.3}, "C 2p": {"electrons_per_atom": 2.6, "centre_eV": -6.27, "lower_mark_eV": -9.8, "upper_mark_eV": -3.0}, "Cl 3p": {"electrons_per_atom": 5.6, "centre_eV": -4.32, "lower_mark_eV": -5.6, "upper_mark_eV": -1.5}}, "shares_within_0.3_eV_of_the_valence_band_top_percent": {"Cu 3d": 74, "Cl 3p": 14, "N 2p": 5, "C 2p": 1, "the rest": 5}, "shares_within_0.3_eV_of_the_conduction_band_bottom_percent": {"C 2p": 62, "N 2p": 26, "Cu 3d": 7, "Cl 3p": 1, "the rest": 3}, "shares_of_the_highest_filled_state_percent": {"Cu 3d": 70, "Cl 3p": 23, "N 2p": 2, "C 2p": 1, "H 1s": 1, "the rest": 3}, "shares_of_the_lowest_empty_state_percent": {"C 2p": 59, "N 2p": 28, "Cu 3d": 8, "the rest": 4}}, "ground_state": {"method": "r²SCAN+rVV10", "program": "our DFT code", "energy_above_hull_meV_per_atom": 248, "magnetic_order": "none"}, "notes_on_the_results": {"notes": ["What a shell has below the lowest energy that is counted, as in the 2s bands of N, O and F, is left out, so its count can be short. That limit may run through a band here, so the marks and centres of H 1s may depend on it."]}, "run_times": {"this_property": ["Our DFT code, r²SCAN+rVV10 single point with density of states (48 atoms, 72 k-points, 375-point k-mesh for the density of states): 4.3 min on 16 vCPUs (Intel Xeon)."]}}